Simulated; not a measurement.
{"formula": "MgGa2O4", "space_group": "Cm", "property": "band gap under pressure", "method": {"name": "r²SCAN, from cells of slightly less and more volume with the shape and atoms relaxed, at 0 K", "program": "dft", "known_error": "In our tests of r²SCAN on nine mostly stiff crystals without moments, the gap's dE/d ln V was on average 1.0 eV from the measured one and its dE/dP 7 meV per GPa, though a soft crystal's error per GPa can be many times that."}, "notes": ["The remaining notes are on the crystal's structure and ground state.", "The gap in r²SCAN is typically 20 to 30% too narrow, by our tests."], "caution": "The crystal's structure or ground state is in some doubt; see the notes after the results.", "values": {"gap_slope_with_pressure_meV_per_GPa": 40.8, "gap_slope_with_log_volume_eV": -7.8, "least_direct_gap_slope_with_log_volume_eV": -7.78, "hydrostatic_bulk_modulus_GPa": 191}, "measured": ["Measured on MgGa2O4 (spinel, Fd-3m): bulk modulus 192 GPa (single crystal, 298 K, derived from measured elastic stiffnesses).", "Measured on MgGa2O4 (spinel, Fd-3m): bulk modulus 192 GPa (single crystal, 298 K, calculated from measured stiffnesses)."], "structure": {"cell": {"a": 10.126, "b": 5.892, "c": 19.389, "beta": 99.95}, "sites": [["Mg", "2a", 0, 0, 0], ["Mg", "2a", 0.0271, 0, 0.5907], ["Mg", "2a", 0.1508, 0, 0.4664], ["Mg", "2a", 0.2497, 0, 0.7463], ["Mg", "2a", 0.2758, 0, 0.3418], ["Mg", "2a", 0.4001, 0, 0.2169], ["Mg", "2a", 0.5268, 0, 0.0931], ["Mg", "2a", 0.7783, 0, 0.8422], ["Ga", "2a", 0.0495, 0, 0.1835], ["Ga", "2a", 0.3009, 0, 0.9371], ["Ga", "2a", 0.5017, 0, 0.4983], ["Ga", "2a", 0.5516, 0, 0.6868], ["Ga", "2a", 0.6517, 0, 0.9706], ["Ga", "2a", 0.7518, 0, 0.2516], ["Ga", "2a", 0.8002, 0, 0.433], ["Ga", "2a", 0.9022, 0, 0.7199], ["Ga", "4b", 0.0238, 0.244, 0.8421], ["Ga", "4b", 0.0258, 0.2501, 0.3416], ["Ga", "4b", 0.2751, 0.2472, 0.5904], ["Ga", "4b", 0.2747, 0.2528, 0.093], ["O", "2a", 0.0791, 0, 0.7817], ["O", "2a", 0.0852, 0, 0.2834], ["O", "2a", 0.2159, 0, 0.1511], ["O", "2a", 0.2174, 0, 0.6434], ["O", "2a", 0.3359, 0, 0.0346], ["O", "2a", 0.3372, 0, 0.5315], ["O", "2a", 0.4664, 0, 0.3998], ["O", "2a", 0.4697, 0, 0.9034], ["O", "2a", 0.5843, 0, 0.2834], ["O", "2a", 0.586, 0, 0.7851], ["O", "2a", 0.7162, 0, 0.1538], ["O", "2a", 0.7208, 0, 0.6533], ["O", "2a", 0.8268, 0, 0.0335], ["O", "2a", 0.8352, 0, 0.5338], ["O", "2a", 0.9672, 0, 0.4013], ["O", "2a", 0.9674, 0, 0.8978], ["O", "4b", 0.0969, 0.2435, 0.5315], ["O", "4b", 0.102, 0.2707, 0.0325], ["O", "4b", 0.204, 0.2414, 0.4015], ["O", "4b", 0.2045, 0.2635, 0.904], ["O", "4b", 0.348, 0.2409, 0.2832], ["O", "4b", 0.351, 0.2681, 0.7807], ["O", "4b", 0.4534, 0.2419, 0.1516], ["O", "4b", 0.4552, 0.2638, 0.6536]], "relaxed_in": "r²SCAN", "starting_structure": "a calculated one from the Materials Project"}, "ground_state": {"method": "r²SCAN", "program": "dft", "energy_above_hull_meV_per_atom": 17, "band_gap_eV": 3.38, "magnetic_order": "none"}, "notes_on_the_results": {"notes": ["With 2% less and more volume (steps of 0.02 in ln V), and the shape and atoms relaxed, the pressure changes by +3.99 and −3.66 GPa, which is a bulk modulus of 191 GPa. Each 1% of volume changes a by 0.34%, b by 0.33% and c by 0.33%, and the angles too.", "The r²SCAN gap changes by +158 meV when squeezed and by −154 meV when stretched, so dE/d ln V is −7.80 eV and dE/dP is 40.8 meV per GPa.", "The least direct gap changes by +158 meV when squeezed and by −154 meV when stretched, so its dE/d ln V is −7.78 eV and its dE/dP is 40.7 meV per GPa.", "The remaining notes are on the crystal's structure and ground state.", "The crystal lies 17 meV per atom above another structure of this formula, one from OQMD in space group P4_122."]}, "run_times": {"this_property": ["r²SCAN relaxation in a fixed cell, 7 runs (56 atoms, 100 k-points): from 77 s (2 steps) to 4.4 min (5 steps) on 16 vCPUs, summing to 20 min.", "r²SCAN single point with band energies, 3 runs (56 atoms, 16 k-points): from 43 s to 98 s (both of those: bands at 32 k-points) on 16 vCPUs (Intel Xeon), summing to 3.1 min.", "Together these used 6.2 vCPU-hours."]}}